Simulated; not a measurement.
{"formula": "HfTi4Mn", "space_group": "C2/m", "property": "magnetic ground state among collinear orders", "method": {"name": "r²SCAN", "program": "dft", "known_error": "On metals of V to Ni other than oxides and halides in our tests, it told rightly whether a magnet has a net moment or is an antiferromagnet in 82 of 96, made strong magnets' net moments 14% too large on average, and gave moments to 13 of 22 that have no magnetic order. Its competing phases and elements may have used any of our builds. Put on one zero, their energies agreed within 0.13 meV per atom in nine of ten, but about one magnetic run in fifty ended in another state."}, "notes": ["The values leave out spin–orbit coupling."], "values": {"magnetic_order": "none", "kind_of_order_is_decided_in_this_method": true, "net_moment_μB_per_formula_unit": 0.0}, "structure": {"cell": {"a": 9.591, "b": 4.476, "c": 5.515, "beta": 122.62}, "sites": [["Hf", "2a", 0, 0, 0], ["Ti", "4i", 0.2843, 0, 0.6385], ["Ti", "4i", 0.3579, 0, 0.2037], ["Mn", "2c", 0, 0, 0.5]], "relaxed_in": "r²SCAN", "starting_structure": "a calculated one from the Alexandria database"}, "ground_state": {"method": "r²SCAN", "program": "dft", "energy_above_hull_meV_per_atom": 40}, "notes_on_the_results": {"notes": ["No lower state came from starting with parallel or opposed spins."]}}